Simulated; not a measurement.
{"formula": "Y", "space_group": "P6_3/mmc", "property": "relaxed structure and ground state", "method": {"name": "PBE", "program": "dft", "in_general": "The crystal is relaxed with density functional theory in a plane-wave PAW code, using PBE, a GGA functional, with spin. DFT starts from a learned potential's guess (PET-MAD or PET-OMat) where that lies near the starting structure, and from the starting structure too where the guess goes far. A few collinear magnetic orders are tried wherever a moment survives, and the relaxation keeps the starting symmetry unless such an order lowers it. All this is at 0 K, for perfectly ordered crystals, without zero-point energy, spin–orbit coupling, a Hubbard U or long-range dispersion forces."}, "values": {"volume_Å3_per_atom": 32.87, "density_g_per_cm3": 4.49, "formation_energy_eV_per_atom": 0.0, "band_gap_eV": 0.0, "magnetic_order": "none"}, "structure": {"cell": {"a": 3.657, "c": 5.676}, "sites": [["Y", "2c", "1/3", "2/3", 0.25]], "relaxed_in": "PBE", "starting_structure": "a measured one from the Crystallography Open Database", "before_relaxation": {"space_group": "P6_3/mmc", "cell": {"a": 3.651, "c": 5.747}, "sites": [["Y", "2c", "1/3", "2/3", 0.25]]}}, "measured": ["Measured at an unlisted temperature: a = 3.647 Å and c = 5.731 Å (Spedding et al., Acta Crystallographica, 1956; COD 9010984). The relaxed volume is 0.4% smaller.", "The calculation began from the structure of COD 1539818 (Journal of Nuclear Materials 2, 209, 1960)."], "notes_on_the_results": {"notes": ["Relaxed Y: space group P6_3/mmc, 2 atoms in the primitive cell, 32.87 Å³ per atom, 4.49 g/cm³", "Neighbours: Y has 12 Y (6 at 3.54 and 6 at 3.66 Å) [anticuboctahedron].", "Formation energy: 0.000 eV per atom, from hcp Y (space group P6_3/mmc).", "Magnetism: no moments. No lower state came from starting with parallel or opposed spins.", "Band gap (PBE): none, so it is a metal. The density of states at the Fermi level, averaged over about 0.1 eV, is 1.93 per eV per atom."]}, "run_times": {"this_calculation": ["PBE single point, 6 runs: from 2 s (2 atoms, 144 k-points, spin-polarised) to 29 s (4 atoms, 576 k-points, spin-polarised, light settings) on 4 vCPUs, summing to 63 s.", "PBE relaxation, 2 runs (2 atoms): 6 s (1,764 k-points, 4 steps) and 8 s (3,888 k-points, 3 steps) on 4 vCPUs (AMD EPYC).", "PBE single point with band energies (2 atoms, 847 k-points, bands at 259 k-points): 2 s on 4 vCPUs (AMD EPYC).", "Together these used 5.3 vCPU-minutes."]}}